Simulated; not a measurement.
{"formula": "ThSbTe", "space_group": "P4/nmm", "property": "relaxed structure and formation energy", "method": {"name": "r²SCAN+rVV10", "program": "our DFT code", "known_error": "On compounds with a large volume per atom in our tests, it missed measured formation enthalpies by 0.06 eV per atom and volumes by 1.7% on average. Its competing phases and elements may have used any of our builds. Put on one zero, their energies agreed within 0.13 meV per atom in nine of ten, but about one magnetic run in fifty ended in another state."}, "notes": ["A learned potential took the relaxation's first steps, and DFT finished it. No distortion of lower symmetry was looked for, except any that an order of spins or orbitals brings, so the crystal may be unstable against one.", "The values with spin–orbit coupling rest on a further run, with no atom moved. All the others leave it out. In our tests on ThN and ThTe, the coupling raised the formation energy by 0.01 eV per atom in our DFT code, but by 0.06 and 0.03 in VASP.", "The hull is built from a list of measured and predicted phases of these elements, in the same method. Most of those were relaxed by a learned potential and then loosely by DFT, which in a few left the potential's cell as it was.", "In our tests the cohesive energies of Th to Cm missed by up to 1 eV per atom.", "The states at the Fermi level are averaged over about 0.1 eV.", "The formation energy is relative to fcc Th, rhombohedral Sb and trigonal Te.", "Our list of phases has no other structure of this formula, so none was compared.", "Thorium has no stable isotope, so this crystal is radioactive."], "values": {"formation_energy_eV_per_atom": -1.229, "energy_above_hull_meV_per_atom": 0, "cohesive_energy_eV_per_atom": 5.11, "band_gap_eV": 0.0, "states_at_fermi_level_per_eV_per_atom": 0.41, "unenhanced_sommerfeld_coefficient_mJ_per_K2_per_mol_of_atoms": 0.97, "density_g_per_cm3": 8.94, "volume_Å3_per_atom": 29.81, "magnetic_order": "none", "formation_energy_with_spin_orbit_eV_per_atom": -1.224, "band_gap_with_spin_orbit_eV": 0.0, "states_at_fermi_level_with_spin_orbit_per_eV_per_atom": 0.42, "dimensions_of_bonding": 3, "is_polar": false, "nearest_neighbours_Å": {"Sb–Sb": 3.13, "Th–Sb": 3.27, "Th–Te": 3.28}, "neighbours": {"Th": "4 Sb at 3.27 Å and 5 Te (4 at 3.28 and 1 at 3.33 Å)", "Sb": "4 Sb at 3.13 Å and 4 Th at 3.27 Å", "Te": "5 Th (4 at 3.28 and 1 at 3.33 Å) [TeTh₅ square pyramid]"}, "lowest_mixture_of_other_formulas": [{"formula": "ThSb2", "space_group": "P4/nmm", "share_of_atoms": 0.5, "formation_energy_eV_per_atom": -0.933, "structure_is_from": "the Materials Project"}, {"formula": "ThTe2", "space_group": "Pnma", "share_of_atoms": 0.5, "formation_energy_eV_per_atom": -1.425, "structure_is_by_analogy": true}], "energy_above_that_mixture_meV_per_atom": -50}, "structure": {"origin_choice": 2, "cell": {"a": 4.429, "c": 9.121}, "sites": [["Th", "2c", 0.25, 0.25, 0.2644], ["Sb", "2a", 0.75, 0.25, 0], ["Te", "2c", 0.25, 0.25, 0.63]], "relaxed_in": "r²SCAN+rVV10", "before_relaxation": {"source": "a calculated one from the Materials Project", "space_group": "P4/nmm", "origin_choice": 2, "cell": {"a": 4.45, "c": 9.179}, "sites": [["Th", "2c", 0.25, 0.25, 0.2634], ["Sb", "2a", 0.75, 0.25, 0], ["Te", "2c", 0.25, 0.25, 0.6302]]}}, "notes_on_the_results": {"notes": ["Through its 5 Te, Th shares edges with 8 Th, and corners with 4 Th (Th–Te–Th 146°). That count leaves out Sb.", "The relaxed crystal is itself among the listed phases, one from the Materials Project, and the Materials Project or the COD lists a sample in its space group.", "No lower state came from starting with parallel spins."]}, "run_times": {"relaxation_and_ground_state": ["Our DFT code, r²SCAN+rVV10 single point, 5 runs (6 atoms): from 9 s (192 k-points, light settings) to 13 s (75 k-points, spin-polarised) on 4 vCPUs (AMD EPYC), summing to 57 s.", "Our DFT code, r²SCAN+rVV10 relaxation (6 atoms, 196 k-points, 5 steps): 16 s on 4 vCPUs (AMD EPYC).", "Our DFT code, r²SCAN+rVV10 single point with band energies (6 atoms, 294 k-points, bands at 126 k-points): 7 s on 16 vCPUs (AMD EPYC).", "Our DFT code, r²SCAN+rVV10 single point with density of states (6 atoms, 128 k-points, 1,024-point k-mesh for the density of states): 15 s on 4 vCPUs (AMD EPYC).", "Our DFT code, r²SCAN+rVV10+SOC single point with density of states (6 atoms, 128 k-points, 1,024-point k-mesh for the density of states): 16 s on 16 vCPUs (AMD EPYC).", "Together these used 12 vCPU-minutes."]}}